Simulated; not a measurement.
{"formula": "ScHfZr2P4", "space_group": "P2/m", "property": "plasma frequency and Fermi velocity", "method": {"name": "r²SCAN", "program": "The DFT code and BoltzTraP2 26.3.1", "known_error": "In our tests on 28 metals, its plasma frequencies missed the measured ones by 13% in the median and were mostly too high, most of all in the magnets Fe and FeSn, at 1.7 and 2.6 times the measured."}, "notes": ["The sums over the Fermi surface are at 300 K, without spin–orbit coupling. The plasma frequency is Drude's, unscreened. All electrons are taken to have one mean free path λ, which isn't calculated. Correlations that make electrons heavier are left out."], "caution": "Some of these results are doubtful; see the notes after them.", "values": {"plasma_frequency_eV": 5.28, "rms_fermi_velocity_1e5_m_per_s": 7.07, "resistivity_times_mean_free_path_1e-16_ohm_m2": 13.2, "lowest_plasma_frequency_eV": 5.09, "highest_plasma_frequency_eV": 5.42, "resistivity_times_mean_free_path_along_best_axis_1e-16_ohm_m2": 12.7, "resistivity_times_mean_free_path_along_worst_axis_1e-16_ohm_m2": 14.0}, "structure": {"cell": {"a": 6.459, "b": 3.727, "c": 6.467, "beta": 109.37}, "sites": [["Sc", "1a", 0, 0, 0], ["Hf", "1e", 0.5, 0.5, 0], ["Zr", "1f", 0, 0.5, 0.5], ["Zr", "1g", 0.5, 0, 0.5], ["P", "2m", 0.2522, 0, 0.7539], ["P", "2n", 0.25, 0.5, 0.2469]], "relaxed_in": "r²SCAN", "starting_structure": "a calculated one from the Alexandria database"}, "ground_state": {"method": "r²SCAN", "program": "dft", "energy_above_hull_meV_per_atom": 29, "magnetic_order": "none"}, "notes_on_the_results": {"notes": ["The plasma frequency is 5.42 eV along b, 5.32 at 12° from a and 5.09 at 12° from the normal to the ab plane, with a root mean square of 5.28. On their own k-mesh, these sums have 0.39 states per eV and atom at the Fermi level.", "The resistivity times λ is 12.7 × 10⁻¹⁶ Ω m² along b, 13.0 at 11° from a and 14.0 at 11° from the normal to the ab plane, with a harmonic mean of 13.2.", "A check of the slopes at some points suggests that the interpolation makes the plasma frequency about 3% too low."]}, "run_times": {"this_property": ["r²SCAN single point with band energies, 23 runs (8 atoms, 288 k-points): from 10 s (bands at 144 k-points) to 29 s (bands at 1,957 k-points) on 16 vCPUs (AMD EPYC), summing to 7.8 min.", "BoltzTraP2, band interpolation and Boltzmann transport, 4 runs (8 atoms, 6 bands): from 7 s (144 irreducible k-points) to 44 s (2,869 irreducible k-points) on 4 vCPUs (Intel Xeon), summing to 67 s.", "BoltzTraP2, band interpolation and Boltzmann transport, 2 runs (8 atoms, 6 bands): 5.1 min (7,826 irreducible k-points) and 18 min (16,930 irreducible k-points) on 32 vCPUs.", "Together these used 15 vCPU-hours."]}}